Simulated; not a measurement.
{"formula": "Bi6TiV2O16", "space_group": "C2", "property": "large polarons", "method": {"name": "r²SCAN, by Fröhlich's model and Feynman's solution of it, from the band masses, the Born charges and the vibrations at Γ", "program": "dft", "known_error": "In our tests on six simple semiconductors and halides, the electrons' coupling lay within 20% of the value that follows from measurements in five (listed by Devreese, arXiv:cond-mat/0004497) and was half of it in CuCl (whose measured phonon we took from memory), and holes, edges of d or f bands and compounds of Pb, Bi or Po weren't tested."}, "notes": ["Spin–orbit coupling is left out. Where an edge is made of the levels of Bi, other than s levels, it can change that carrier's mass severalfold, and the other values change with the mass.", "Masses are in electron masses, at the polar phonons' energy from each band edge, and α is the Fröhlich coupling. The model leaves out short-range forces, which can trap a carrier whatever its α."], "values": {"electron_frohlich_coupling": 3.42, "electron_polaron_binding_meV": 181, "electron_polaron_mass_m_e": 4.1, "hole_frohlich_coupling": 5.65, "hole_polaron_binding_meV": null, "hole_polaron_mass_m_e": null, "mean_longitudinal_polar_phonon_meV": 50}, "structure": {"cell": {"a": 15.642, "b": 5.554, "c": 11.473, "beta": 133.17}, "sites": [["Bi", "4c", 0.0059, 0, 0.3481], ["Bi", "4c", 0.164, 0.4983, 0.6794], ["Bi", "4c", 0.1757, 0.5588, 0.0157], ["Ti", "2a", 0, 0.966, 0], ["V", "4c", 0.1341, 0.4544, 0.2794], ["O", "2b", 0, 0.2461, 0.5], ["O", "2b", 0, 0.7611, 0.5], ["O", "4c", 0.0443, 0.6943, 0.1606], ["O", "4c", 0.0575, 0.1956, 0.1632], ["O", "4c", 0.1468, 0.4368, 0.4359], ["O", "4c", 0.1468, 0.7355, 0.8224], ["O", "4c", 0.1473, 0.915, 0.0664], ["O", "4c", 0.1499, 0.2307, 0.8182], ["O", "4c", 0.263, 0.4749, 0.3267]], "relaxed_in": "r²SCAN", "starting_structure": "a guess, made by putting other elements into another crystal's structure, and relaxing or resizing it with learned potentials"}, "ground_state": {"method": "r²SCAN", "program": "dft", "energy_above_hull_meV_per_atom": 0, "magnetic_order": "none"}, "notes_on_the_results": {"notes": ["ε∞ is 5.44 and ε₀ is 40.3, and 1/ε∞ − 1/ε₀, as a mean over directions, is 0.157. The longitudinal polar modes that screen most lie between 17 and 109 meV. One mean stands for them only roughly.", "Electrons, at Γ: the conductivity mass is 1.7, and α uses ⟨√m⟩² = 1.5. Summed over the polar modes, α is 3.42, and with a mean phonon of 50 meV the length √(ħ/2mω) is 7.0 Å. The polaron is bound by 181 meV, and its mass is 4.1. With the band's anisotropy, the coupling adds to the polaron's mass, to first order, as α = 3.94 would in a round band. By direction and band, the masses run from about 0.83 to 4.4 or more, so one mass stands for them only roughly. The band is no ellipsoid, and by a rough estimate its warping could change the polaron's mass by a tenth to a fifth.", "Holes, at Γ: the conductivity mass is 3.3, and α uses ⟨√m⟩² = 4.1. Summed over the polar modes, α is 5.65, and with a mean phonon of 50 meV the length √(ħ/2mω) is 4.3 Å. The polaron is bound by 314 meV, and its mass is 59. With the band's anisotropy, the coupling adds to the polaron's mass, to first order, as α = 8.62 would in a round band. By direction and band, the masses run from about 1.0 to 40 or more, so one mass stands for them only roughly. The polaron's binding and mass count as no value, since so strongly coupled a carrier may well trap itself and hop, which a large polaron's model doesn't describe. Many carriers would lie further from the edge than the band was followed, so the conductivity mass and the polaron's mass are rough.", "Each band within 0.12 eV of an edge is calculated out to 0.4 Å⁻¹ from it, and interpolated smoothly between the calculated directions. The conductivity mass is from the carriers' mean squared speed in those bands, by Boltzmann's weights. Their kT is set to two fifths of the phonons' energy, so that a parabolic band's current would be carried at that energy.", "For the coupling and the range of masses, a band is taken as a parabola in each direction, which understates α and the polaron's mass where it flattens further out. Where it doesn't reach the phonons' energy, the parabola is fitted where it comes nearest to that, and is rough. In the coupling, a split-off band counts by its Boltzmann factor at 300 K, or is left out if it's over 0.04 eV away and flat in some direction. A polaron's mass is the conductivity mass times the factor that Feynman's whole solution gives for the ellipsoid that best fits its band.", "The remaining notes are on the crystal's structure and ground state.", "Without spin–orbit coupling, a wide gap in r²SCAN of an oxide of Bi is typically within about 10% of the measured edge of absorption."]}, "run_times": {"this_property": ["r²SCAN DFPT Γ-point phonons, permittivity and Born charges with their ground state (25 atoms, 45 k-points, further k-points of its own for the field's response): 2.5 min on 16 vCPUs (Intel Xeon).", "r²SCAN DFPT Γ-point phonons with their ground state (25 atoms, 160 k-points): 8.2 min on 16 vCPUs (Intel Xeon).", "r²SCAN single point with band energies (25 atoms, 24 k-points, bands at 105 k-points): 35 s on 16 vCPUs (Intel Xeon).", "Together these used 3.0 vCPU-hours."]}}